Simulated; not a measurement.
{"formula": "Ca2Cu7Al3", "space_group": "P2/m", "property": "relaxed structure and formation energy", "method": {"name": "r²SCAN", "program": "dft", "known_error": "On alloys and other crystals with few anions or none in our tests, it missed measured formation enthalpies by 0.05 eV per atom and volumes by 1.5% on average. Its competing phases and elements may have used any of our builds. Put on one zero, their energies agreed within 0.13 meV per atom in nine of ten, but about one magnetic run in fifty ended in another state."}, "notes": ["A learned potential took the relaxation's first steps, and DFT finished it. No distortion of lower symmetry was looked for, except any that an order of spins or orbitals brings, so the crystal may be unstable against one.", "The hull is built from a list of measured and predicted phases of these elements, in the same method. Most of those were relaxed by a learned potential and then loosely by DFT, which in a few left the potential's cell as it was.", "In our tests the cohesive energies of 22 transition metals missed by 0.4 eV per atom on average, and a compound carries its elements' errors in proportion.", "The states at the Fermi level are averaged over about 0.1 eV.", "A label such as Cu1 counts that element's sites, in the structure's order.", "The formation energy is relative to fcc Ca, fcc Cu and fcc Al.", "Our list of phases has no other structure of this formula, so none was compared."], "structure": {"cell": {"a": 5.184, "b": 4.083, "c": 8.908, "beta": 90.77}, "sites": [["Ca", "2m", 0.2506, 0, 0.2458], ["Cu", "1b", 0, 0.5, 0], ["Cu", "1e", 0.5, 0.5, 0], ["Cu", "1f", 0, 0.5, 0.5], ["Cu", "2m", 0.2487, 0, 0.5846], ["Cu", "2m", 0.2495, 0, 0.917], ["Al", "1h", 0.5, 0.5, 0.5], ["Al", "2n", 0.2395, 0.5, 0.7554]], "relaxed_in": "r²SCAN", "before_relaxation": {"source": "a calculated one from the Open Quantum Materials Database", "space_group": "P2/m", "cell": {"a": 5.225, "b": 4.095, "c": 8.944, "beta": 90.83}, "sites": [["Ca", "2m", 0.2509, 0, 0.2469], ["Cu", "1b", 0, 0.5, 0], ["Cu", "1e", 0.5, 0.5, 0], ["Cu", "1f", 0, 0.5, 0.5], ["Cu", "2m", 0.2481, 0, 0.586], ["Cu", "2m", 0.2495, 0, 0.9168], ["Al", "1h", 0.5, 0.5, 0.5], ["Al", "2n", 0.2409, 0.5, 0.7551]]}}, "values": {"formation_energy_eV_per_atom": -0.257, "energy_above_hull_meV_per_atom": 5, "cohesive_energy_eV_per_atom": 3.77, "band_gap_eV": 0.0, "states_at_fermi_level_per_eV_per_atom": 0.45, "unenhanced_sommerfeld_coefficient_mJ_per_K2_per_mol_of_atoms": 1.05, "density_g_per_cm3": 5.34, "volume_Å3_per_atom": 15.71, "magnetic_order": "none", "dimensions_of_bonding": 3, "is_polar": false, "nearest_neighbours_Å": {"Cu–Al": 2.5, "Cu–Cu": 2.52, "Ca–Cu": 2.93}, "neighbours": {"Ca": "12 Cu at 2.93 to 3.33 Å and 6 Al (2 at 3.26, 2 at 3.30 and 2 at 3.34 Å)", "Cu1 and Cu2": "2 Al at 2.52 to 2.55 Å, 6 Cu at 2.52 to 2.59 Å and 4 Ca at 3.25 to 3.27 Å [icosahedron]", "Cu3": "4 Cu at 2.52 Å, 4 Al (2 at 2.58 and 2 at 2.59 Å) and 4 Ca at 3.33 Å [icosahedron]", "Cu4": "5 Cu (2 at 2.52 and 3 at 2.96 to 3.03 Å), 4 Al (2 at 2.54 and 2 at 2.55 Å) and 3 Ca (1 at 2.99, 1 at 3.01 and 1 at 3.02 Å)", "Cu5": "2 Al at 2.50 Å, 7 Cu (4 at 2.52 to 2.53 and 3 at 2.96 to 3.00 Å) and 3 Ca (1 at 2.93, 1 at 2.95 and 1 at 2.99 Å)", "Al1": "6 Cu (4 at 2.54 and 2 at 2.59 Å), 2 Al at 2.66 Å and 4 Ca at 3.30 Å [icosahedron]", "Al2": "7 Cu at 2.50 to 2.58 Å, 1 Al at 2.66 Å and 4 Ca (2 at 3.26 and 2 at 3.34 Å) [icosahedron]"}, "lowest_mixture_of_other_formulas": [{"formula": "CaCu2Al", "space_group": "P6_3/mmc", "share_of_atoms": 0.375, "formation_energy_eV_per_atom": -0.279, "structure_is_from": "Alexandria"}, {"formula": "CaCu6Al5", "space_group": "Fddd", "share_of_atoms": 0.375, "formation_energy_eV_per_atom": -0.342, "structure_is_by_analogy": true}, {"formula": "CaCu5", "space_group": "P6/mmm", "share_of_atoms": 0.25, "formation_energy_eV_per_atom": -0.115, "structure_is_from": "the Materials Project"}], "energy_above_that_mixture_meV_per_atom": 5}, "notes_on_the_results": {"notes": ["The relaxed crystal is itself among the listed phases, one from OQMD.", "No lower state came from starting with parallel spins."]}, "run_times": {"relaxation_and_ground_state": ["The learned potential PET-MAD, first guess at the structure, which DFT may not use (12 atoms): 10 s on 4 vCPUs (AMD EPYC).", "r²SCAN single point, 4 runs (12 atoms): from 12 s (160 k-points, light settings) to 39 s (448 k-points) on 4 vCPUs (Intel Xeon), summing to 87 s.", "r²SCAN single point (12 atoms, 160 k-points, spin-polarised, light settings): 7 s on 16 vCPUs (AMD EPYC).", "r²SCAN relaxation (12 atoms, 210 k-points, 5 steps): 3 s on one H100 GPU.", "r²SCAN relaxation (12 atoms, 448 k-points, 4 steps): 16 s on 16 vCPUs (AMD EPYC).", "r²SCAN single point with band energies (12 atoms, 252 k-points, bands at 335 k-points): 25 s on 16 vCPUs (Intel Xeon).", "Together these used 19 vCPU-minutes and 3 s of an H100."]}}